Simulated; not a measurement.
{"formula": "Li2FeSnO4", "space_group": "C2/c", "property": "effective masses", "method": {"name": "r²SCAN+U without spin–orbit coupling or phonons, as the bare bands' conductivity masses, averaged over each edge's carriers at 300 K", "program": "The DFT code and BoltzTraP2 26.3.1"}, "notes": ["A carrier's mass is the harmonic mean over directions.", "The distance to the next band is the least at one k-point, among the states within 0.1 eV of the edge.", "The moments are held in their order, which a real crystal may have lost at 300 K. Another order, even of nearly the same energy, can halve or double a heavy mass.", "Values are capped at 50 mₑ. A heavier mass is only rough, and the interpolation's noise can make it far too light.", "These masses can depend strongly on the U, and with the same U two codes differed by a quarter in one of our tests. Real carriers in such a crystal may hop as small polarons, which are left out.", "The remaining notes are on the crystal's structure and ground state.", "In our tests on oxides, the gap in r²SCAN with a U missed measured ones by 0.5 eV on average, and was about as often too wide as too narrow.", "r²SCAN+U can choose the wrong magnetic order, or give one to a crystal that really has none."], "caution": "Some of these results are doubtful; see the notes after them.", "structure": {"cell": {"a": 8.416, "b": 8.789, "c": 6.056, "beta": 133.19}, "sites": [["Li", "4a", 0, 0, 0], ["Li", "4c", 0.25, 0.25, 0], ["Fe", "4b", 0, 0.5, 0], ["Sn", "4d", 0.25, 0.25, 0.5], ["O", "8f", 0.0116, 0.2478, 0.0239], ["O", "8f", 0.2428, 0.4825, 0.498]], "relaxed_in": "r²SCAN+U (U = 2.5 eV on Fe)", "starting_structure": "a calculated one from the Materials Project"}, "values": {"electron_mass_mₑ": 0.46, "electron_masses_by_direction_mₑ": {"at 13° from the normal to the bc plane": 0.42, "along b": 0.46, "at 13° from c": 0.53}, "electron_density_of_states_mass_mₑ": 0.46, "effective_density_of_conduction_states_at_300_K_per_cm3": 7.8e+18, "distance_to_the_next_conduction_band_of_its_spin_eV": 1.63, "hole_mass_mₑ": 48, "hole_masses_by_direction_mₑ": {"along b": 27, "at 19° from the normal to the bc plane": "over 50", "at 19° from c": "over 50"}, "hole_density_of_states_mass_mₑ": 25, "effective_density_of_valence_states_at_300_K_per_cm3": 3.1e+21, "distance_to_the_next_valence_band_of_its_spin_eV": 0.0}, "ground_state": {"method": "r²SCAN+U", "program": "dft", "energy_above_hull_meV_per_atom": 35, "magnetic_order": "antiferromagnetic"}, "notes_on_the_results": {"notes": ["Holes: 27.1 mₑ along b, 65 at 19° from the normal to the bc plane and 97 at 19° from c, with a harmonic mean of 48.0. Their density-of-states mass, with all bands and valleys, is 24.8 mₑ. At the edge's own wavevector, the next band of its spin lies 0.07 eV lower. Among the states within 0.1 eV of the edge, that vertical distance falls to zero.", "The magnetic cell is twice as large as the crystal's primitive cell. That folds the bands, so the next band can be the same one, brought from another wavevector.", "The remaining notes are on the crystal's structure and ground state.", "The lowest calculated mixture of competing phases rests on the fitted energy of Fe, with which that metal's compounds are usually off by 0.1 eV for each of its atoms, and seldom by over 0.3. Alloys and other metal-rich compounds of Fe are left out in r²SCAN+U, and one of them might lower the mixture."], "on_the_method": {"known_error": "We have no test on magnets or on bands as narrow as its holes', whose masses depend strongly on the functional and the U, and whose real carriers often hop as small polarons."}}, "run_times": {"this_property": ["r²SCAN+U single point with band energies, 6 runs (32 atoms, 108 k-points, spin-polarised): from 40 s (bands at 46 k-points) to 1.9 min (bands at 154 k-points) on 16 vCPUs, summing to 7.2 min.", "BoltzTraP2, band interpolation and Boltzmann transport (32 atoms, 10 bands, 353 irreducible k-points): 13 s on 4 vCPUs (AMD EPYC).", "Together these used 1.9 vCPU-hours."]}}